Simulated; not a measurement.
{"formula": "Ti2Co3Ni3", "space_group": "Pmmm", "property": "optical response and colour of a metal", "method": {"name": "r²SCAN", "program": "dft", "known_error": "In our tests on 21 metals, its reflectance near 633 nm missed the measured one by 4 percentage points in the median, but by 19 to 28 in copper, TiN and AuAl₂, and in an earlier test by 38 in VN."}, "notes": ["The spectrum is that of independent particles, without local fields or spin–orbit coupling. The free electrons' damping isn't calculated, but taken as 0.1 eV. The transitions between bands are smeared by 0.1 eV, and their lifetimes, which would smooth peaks and dips, are left out.", "A reflectance is a flat surface's at normal incidence, and the colour is that of its mirror reflection in daylight. They and ε are means over polarisations. The film is free-standing and has that mean ε, and the sunlight is AM1.5G. The sphere is far smaller than the wavelength, and a value for a range is a mean over photon energy. The dip is the lowest clear local minimum from 390 to 750 nm, and its place is only rough.", "These are the figures of the magnetic order that is given, and can change much with that order. The plasma energy and colour can be far off if the moments are false.", "The lowest plasmon is taken as the first energy at which ε₁ rises through zero with an ε₂ under 2, or under 5 if that zero is sharp. The strongest peak of energy loss can lie far higher. Over 8 eV ε₁ often grazes zero, so the plasmon can be many eV wide, and another zero could have counted. Its energy hasn't been tested against measurement.", "The remaining notes are on the crystal's structure and ground state.", "r²SCAN puts the magnetic metals Cr, Fe and Co too low in energy beside many of their compounds, so one that has been made can seem unstable, most of all where that element is among its competing phases.", "r²SCAN can give a metal moments that are too large, or that the real one lacks, and can choose the wrong order."], "values": {"unscreened_plasma_energy_of_free_electrons_eV": 3.32, "least_unscreened_plasma_energy_over_polarisations_eV": 3.19, "polarisation_of_plasmon_and_onset": "none, as they are those of the mean ε", "lowest_plasmon_eV": 13.32, "interband_onset_eV": null, "reflectance_percent": {"450 nm": 62, "550 nm": 68, "633 nm": 67, "650 nm": 66}, "permittivity_at_633_nm": {"ε1": 7.5, "ε2": 55}, "dip_in_reflectance": {"wavelength_nm": 480, "reflectance_percent": 62}, "interband_ε2": {"0.5 eV": 29, "0.75 eV": 24, "1 eV": 26, "1.25 eV": 29, "1.5 eV": 42, "2 eV": 54, "3 eV": 30, "5 eV": 7.3}, "colour_CIELAB": {"L*": 86, "a*": -1, "b*": 4, "C*": 4}, "sunlight_absorbed_by_an_opaque_piece_percent": 38, "daylight_through_a_10_nm_film_percent": 9, "width_of_hyperbolic_range_eV": 0.0, "absorption_of_a_small_sphere_in_water_um2_per_um3": {"400 to 700 nm": 7.4, "700 to 1350 nm": 2.0}, "mean_interband_ε2_from_800_to_2500_nm": 29}, "structure": {"cell": {"a": 3.59, "b": 3.535, "c": 7.217}, "sites": [["Ti", "2q", 0, 0, 0.2467], ["Co", "1b", 0.5, 0, 0], ["Co", "2t", 0.5, 0.5, 0.2478], ["Ni", "1d", 0.5, 0, 0.5], ["Ni", "1e", 0, 0.5, 0], ["Ni", "1g", 0, 0.5, 0.5]], "relaxed_in": "r²SCAN", "starting_structure": "a calculated one from the Alexandria database"}, "ground_state": {"method": "r²SCAN", "program": "dft", "energy_above_hull_meV_per_atom": 22, "magnetic_order": "ferromagnetic"}, "notes_on_the_results": {"notes": ["The free electrons' plasma energy is 3.32 eV (3.4 along a, 3.4 along b and 3.2 along c). The mean ε₁ first rises through zero at 0.50 eV, but with an ε₂ of 37 that is too damped to count as a plasmon. The lowest zero that is sharp, or has little loss, is the plasmon at 13.32 eV.", "Up to 8 eV, the mean ε₂ of the transitions between bands has a local peak of 56 at 1.9 eV. It is already over 1 at 0.3 eV, the lowest energy that is looked at, so no onset is given. A clear window, in which it stays under 1 just above the plasmon, is looked for only where the plasmon lies under 5 eV.", "At 633 nm, depending on the polarisation, it reflects 68% along a, 67% along b and 66% along c, a contrast of 3 points by the unrounded values.", "The absorption of a small sphere of it in water has no strong, clear peak between 0.5 and 5 eV, but rises to 59 μm² per μm³ by 5 eV. The sphere's plasmon needs ε₁ near −3.5 and a small ε₂.", "From 2.02 eV to 2.12 eV, ε₁ is negative for one polarisation and positive for another. But to count as hyperbolic it has to be larger in size than ε₂ in both, and no such range is 0.05 eV wide. Within that stretch it comes nearest at 2.08 eV, where ε is −3.9 + 53i along a, 3.4 + 54i along b and −0.03 + 47i along c."]}, "run_times": {"this_property": ["r²SCAN single point with independent-particle optics (8 atoms, 968 k-points, 484-point k-mesh for the optics, 137 bands, k·p interpolation between the k-points, spin-polarised): 90 s on 16 vCPUs (AMD EPYC)."]}}